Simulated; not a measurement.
{"formula": "CaMg3(CO3)4", "space_group": "R32", "property": "piezoelectric response", "method": {"name": "r²SCAN, from the Berry phases and stresses of strained cells, the Born charges and the vibrations at Γ, at 0 K", "program": "dft", "known_error": "In our tests of r²SCAN on three crystals like wurtzite, d₃₃ was 2 to 20% from the measured one, and a soft crystal's coefficients, or those whose electrons' and atoms' parts largely cancel, can be much further off."}, "notes": ["The coefficients are the independent ones of one domain, in Voigt's notation, with x along a and y in the plane of a and b. e is for a held strain, and d for a free crystal.", "The remaining notes are on the crystal's structure and ground state.", "The gap in r²SCAN is typically 20 to 30% too narrow, by our tests."], "structure": {"cell": {"a": 9.507, "c": 7.773}, "sites": [["Ca", "3a", 0, 0, 0], ["Mg", "9d", 0.5438, 0, 0], ["C", "3b", 0, 0, 0.5], ["C", "9e", 0.4553, 0, 0.5], ["O", "9e", 0.5909, 0, 0.5], ["O", "9e", 0.8649, 0, 0.5], ["O", "18f", 0.0106, 0.2088, 0.1826]], "relaxed_in": "r²SCAN", "starting_structure": "a measured one from the Crystallography Open Database"}, "values": {"largest_longitudinal_e_C_per_m2": 0.41, "largest_longitudinal_d_pC_per_N": 4.9, "largest_shear_d_pC_per_N": 12.2, "size_of_hydrostatic_d_pC_per_N": 0.0, "largest_longitudinal_g_mV_m_per_N": 66.3, "largest_thickness_coupling_k2_percent": 1.1, "largest_shear_thickness_coupling_k2_percent": 5.1, "largest_clamped_film_e31f_C_per_m2": 0.67, "largest_harvesting_figure_GPa": 6.4, "e_C_per_m2": {"e11": 0.41, "e14": -0.16}, "d_pC_per_N": {"d11": 4.9, "d14": -10.2}, "elastic_constants_GPa": {"C11": 231, "C12": 99.2, "C13": 60.7, "C33": 137, "C44": 38.4, "C14": 23.4}}, "ground_state": {"method": "r²SCAN", "program": "dft", "energy_above_hull_meV_per_atom": 5, "magnetic_order": "none"}, "notes_on_the_results": {"notes": ["The longitudinal e is largest in size along a, at +0.41 C/m². Of that, −0.23 comes from the electrons with the atoms held, and +0.64 from the atoms' shifts, to which the vibration at 115 cm⁻¹ (51% O and 41% Ca, by kinetic energy) gives +0.32.", "A plate's most nearly longitudinal thickness vibration has a coupling k² of up to 1.1%, with the plate's normal along a. Along it, the static permittivity with the cell held is 7.8, and the stiffness against stretching is 231 GPa. A shear thickness vibration's k² is up to 5.1%, with the normal along (x, y, z) = (0.00, −0.90, 0.43). Its motion is along (x, y, z) = (1.00, 0.00, 0.00), with an e of 0.40 C/m² in size and a stiffness at zero field of 42.5 GPa. The static permittivity along that normal is 7.9.", "In a film that its substrate holds in the plane, the transverse coefficient e₃₁,f, which is the charge on its faces for a stretch in the plane, is up to 0.67 C/m² in size, with the film's normal along a. With that normal, e₃₁,f is −0.67 C/m² for a stretch along (x, y, z) = (0.00, 0.94, 0.34), against −0.04 for one across that. Of the −0.67, +0.33 comes from the electrons with the atoms held, and −1.00 from the atoms' shifts, to which the vibration at 115 cm⁻¹ (51% O and 41% Ca, by kinetic energy) gives −0.53. The harvesting figure e₃₁,f²/ε is up to 6.4 GPa, with the normal along a, where the film's relative permittivity is 7.9.", "In size, the largest longitudinal d is 4.9 pC/N, along a. The largest voltage coefficient g of a plate with electrodes on its faces, which is d over the free crystal's permittivity, both along its normal, is 66.3 mV m/N, along a. The largest shear coefficient of any cut is 12.2 pC/N in size, with the field along (x, y, z) = (0.00, 0.93, 0.37), and the shear in the plane normal to the field. The crystal isn't polar, so an equal pressure on all sides gives no polarisation."]}, "run_times": {"this_property": ["r²SCAN DFPT Γ-point phonons, permittivity and Born charges with their ground state (20 atoms, 54 k-points, 54-point k-mesh for the density and further k-points of its own for the field's response): 31 s on 16 vCPUs (AMD EPYC).", "r²SCAN single point with Berry-phase polarisation, 5 runs (20 atoms, 4×4×4 k-mesh): 20 to 33 s each on 4 vCPUs (AMD EPYC), summing to 2.4 min.", "Together these used 18 vCPU-minutes."]}}